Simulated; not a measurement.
{"formula": "Pb4FeSb6S14", "space_group": "P2_1/c", "property": "a calculation that gave no result", "of": "the electronic and static permittivities, Born charges and optical vibrations at Γ", "method": {"name": "the dielectric response, starting from the crystal as relaxed in HSE06", "program": "Our DFT code and perhaps 0.2.0", "in_general": "Perturbation theory gives the electronic permittivity and, except in most magnets, the Born charges. Where it can't take the ground state's functional, another stands in. Harmonic vibrations give the ions' part. Against measurements, r²SCAN's electronic permittivity was typically 5% off (HSE06's 2%), at worst 31% high or 66% low, and the top frequency 3%. Across 120 crystals, r²SCAN's static permittivity was typically 4% off below 20, and 21% above. Our DFT code gives the electrons' response and force constants. A repeat uses VASP. Our own scripts take slopes where runs give only forces or Berry phases, impose symmetry and sum rules, find the modes, and apply Gonze and Lee's formulas."}, "notes": ["Its times may leave out other runs that it had begun."], "structure": {"cell": {"a": 4.068, "b": 19.491, "c": 15.853, "beta": 92.24}, "sites": [["Pb", "4e", 0.0447, 0.1382, 0.1824], ["Pb", "4e", 0.0763, 0.2436, 0.4234], ["Fe", "2a", 0, 0, 0], ["Sb", "4e", 0.3586, 0.6616, 0.8751], ["Sb", "4e", 0.3549, 0.5568, 0.1057], ["Sb", "4e", 0.3901, 0.0561, 0.8164], ["S", "4e", 0.0162, 0.6009, 0.5864], ["S", "4e", 0.0343, 0.0108, 0.2843], ["S", "4e", 0.066, 0.1071, 0.4962], ["S", "4e", 0.113, 0.2013, 0.715], ["S", "4e", 0.4057, 0.731, 0.453], ["S", "4e", 0.4339, 0.6628, 0.1862], ["S", "4e", 0.4697, 0.5458, 0.4049]], "relaxed_in": "HSE06", "starting_structure": "a measured one from the Crystallography Open Database"}, "notes_on_the_results": {"notes": ["It was stopped before it finished."]}, "run_times": {"this_calculation": ["Our DFT code, HSE06 single point (50 atoms, 8 k-points, spin-polarised): 5.5 min on 16 vCPUs (AMD EPYC).", "Our DFT code, HSE06 DFPT permittivity and Born charges with their ground state, unfinished (50 atoms, 8 k-points, spin-polarised): 17 h on 32 vCPUs (Intel Xeon).", "Together these used 546 vCPU-hours."]}}